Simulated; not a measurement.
{"formula": "SrTaF7", "space_group": "P2_1/m", "property": "a calculation that gave no result", "of": {"calculation": "the study of a defect in HSE06", "settings": {"put": "Er", "on": "Sr"}}, "method": {"name": "the study of a defect in HSE06, for the crystal as relaxed in r²SCAN", "program": "VASP 6.6.1"}, "notes": ["The remaining notes are on the crystal's structure and ground state.", "The gap of a halide in r²SCAN is typically 25 to 35% too narrow, by our tests."], "structure": {"cell": {"a": 4.875, "b": 7.218, "c": 6.718, "beta": 94.29}, "sites": [["Sr", "2e", 0.031, 0.25, 0.3169], ["Ta", "2e", 0.4644, 0.25, 0.7817], ["F", "2e", 0.1671, 0.25, 0.9542], ["F", "2e", 0.5837, 0.25, 0.5053], ["F", "2e", 0.649, 0.25, 0.0514], ["F", "4f", 0.1923, 0.0758, 0.6412], ["F", "4f", 0.3239, 0.5264, 0.2155]], "relaxed_in": "r²SCAN", "starting_structure": "a calculated one from the Materials Project"}, "ground_state": {"method": "r²SCAN", "program": "our DFT code", "energy_above_hull_meV_per_atom": 0, "magnetic_order": "none"}, "notes_on_the_results": {"notes": ["Not enough of the hybrid's runs finished soundly to give an energy."]}, "run_times": {"this_calculation": ["Our DFT code, r²SCAN single point (18 atoms, 40 k-points): 8 s on 4 vCPUs (AMD EPYC).", "Our DFT code, HSE06 single point with band energies (18 atoms, 24 k-points, bands at 2 k-points): 48 s on 16 vCPUs (AMD EPYC).", "Our DFT code, r²SCAN single point with band energies (18 atoms, 72 k-points, bands at 4 k-points): 11 s on 4 vCPUs (AMD EPYC).", "Our DFT code, r²SCAN DFPT Γ-point phonons, permittivity and Born charges with their ground state (18 atoms, 40 k-points, further k-points of its own for the field's response): 30 s on 16 vCPUs (AMD EPYC).", "pydefect, finite-size charge corrections, 13 runs: 2 to 3 s each on 4 vCPUs, summing to 32 s."]}}